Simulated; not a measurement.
{"formula": "Na2S", "space_group": "Fm-3m", "property": "relaxed structure and ground state", "method": {"name": "PBE", "program": "dft", "in_general": "The crystal is relaxed with density functional theory in a plane-wave PAW code, using PBE, a GGA functional, with spin. DFT starts from a learned potential's guess (PET-MAD or PET-OMat) where that lies near the starting structure, and from the starting structure too where the guess goes far. A few collinear magnetic orders are tried wherever a moment survives, and the relaxation keeps the starting symmetry unless such an order lowers it. All this is at 0 K, for perfectly ordered crystals, without zero-point energy, spin–orbit coupling, a Hubbard U or long-range dispersion forces."}, "values": {"volume_Å3_per_atom": 23.6, "density_g_per_cm3": 1.83, "formation_energy_eV_per_atom": -1.083, "band_gap_eV": 2.45, "least_direct_gap_eV": 2.45, "magnetic_order": "none"}, "structure": {"cell": {"a": 6.567}, "sites": [["Na", "8c", 0.25, 0.25, 0.25], ["S", "4a", 0, 0, 0]], "relaxed_in": "PBE", "starting_structure": "a measured one from the Crystallography Open Database", "before_relaxation": {"space_group": "Fm-3m", "cell": {"a": 6.547}, "sites": [["Na", "8c", 0.25, 0.25, 0.25], ["S", "4a", 0, 0, 0]]}}, "measured": ["Measured at an unlisted temperature: a = 6.547 Å (Bonneau et al., Inorganic Chemistry 31, 2127, 1992; COD 4344366). The relaxed volume is 0.9% larger."], "notes_on_the_results": {"notes": ["Relaxed Na₂S: space group Fm-3m, 3 atoms in the primitive cell, 23.60 Å³ per atom, 1.83 g/cm³", "Neighbours: Na has 4 S at 2.84 Å [NaS₄ tetrahedron]. S has 8 Na at 2.84 Å [SNa₈ cube]. The shortest Na–Na distance is 3.28 Å.", "Formation energy: −1.083 eV per atom, from bcc Na (space group Im-3m) and orthorhombic S₈ (space group Fddd).", "Magnetism: no moments survive from a start with parallel spins.", "Band gap (PBE): 2.45 eV, direct, at Γ."]}, "run_times": {"this_calculation": ["PBE single point, 2 runs (3 atoms): 1 s (5×5×5 k-mesh, spin-polarised) and 1 s (8×8×8 k-mesh) on 4 vCPUs (AMD EPYC).", "PBE relaxation (3 atoms, 5×5×5 k-mesh, 4 steps): 1 s on 4 vCPUs (AMD EPYC).", "PBE single point with band energies, 2 runs (3 atoms, 5×5×5 k-mesh): 1 s (bands at 47 k-points) and 1 s (bands at 9 k-points) on 4 vCPUs (AMD EPYC).", "Together these used 20 vCPU-seconds."]}}